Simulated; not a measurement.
{"material": "amorphous Zr₆₃Ti₂₇Al₁₀", "nominal_atomic_percent": {"Al": 10.0, "Ti": 27.0, "Zr": 63.0}, "how_its_cells_were_made": "The learned potential PET-MAD-S 1.6 cooled 6 melts of about 100 atoms (starting temperature 2200 to 2400 K) at 25 to 74 K/ps, with its pressure corrected to DFT's, to 45% of their starting temperature, and then to 300 K in a few ps. VASP, in r²SCAN at one k-point, without spin, then relaxed each glass's atoms and volume at 0 K. So fast a quench leaves more disorder than a real glass has, and the composition may really crystallise or unmix.", "cell": "Number 2 of 6. One cell's values scatter about the glass's.", "atoms_in_the_cell": {"Al": 10, "Ti": 27, "Zr": 63}, "structure": {"method": "A learned potential's quench, relaxed in r²SCAN by VASP.", "cubic_cell_side_angstrom": 12.805, "positions_angstrom": {"Al": [[5.5, 7.23, 6.34], [4.43, 12.41, 4.14], [1.04, 1.33, 7.33], [11.11, 1.82, 10.95], [8.65, 9.16, 10.5], [5.14, 4.56, 3.15], [8.86, 6.19, 1.07], [4.54, 5.69, 11.51], [6.78, 3.05, 8.15], [3.55, 8.32, 7.85]], "Ti": [[9.75, 5.98, 5.44], [1.41, 3.27, 5.35], [3.55, 0.01, 6.64], [12.18, 9.87, 7.87], [9.09, 3.55, 6.75], [4.51, 10.91, 8.45], [0.49, 12.59, 1.9], [7.82, 5.94, 7.78], [11.36, 2.31, 8.2], [11.51, 2.9, 5.56], [9.6, 11.02, 8.55], [6.03, 1.03, 6.38], [12.43, 2.81, 2.96], [2.02, 5.03, 12.46], [11.9, 12.36, 6.5], [5.82, 1.47, 2.44], [12.37, 7.33, 9.38], [1.05, 1.98, 10.01], [2.98, 1.23, 11.84], [12.68, 10.8, 4.13], [2.16, 2.74, 2.59], [3.28, 3.57, 10.42], [0.56, 12.59, 11.86], [7.11, 11.36, 7.25], [11.34, 9.56, 10.44], [2.51, 10.61, 3.56], [8.43, 1.67, 12.08]], "Zr": [[9.41, 8.87, 0.39], [7.35, 6.55, 10.99], [3.34, 0.22, 1.61], [10.94, 0.48, 4.04], [9.04, 0.67, 6.47], [2.06, 10.44, 0.37], [3.67, 2.73, 7.59], [10.34, 7.7, 3.14], [7.43, 9.08, 2.75], [7.55, 6.07, 3.7], [5.81, 0.86, 12.42], [9.73, 8.04, 8.13], [6.53, 8.74, 8.54], [0.65, 2.55, 0.12], [11.95, 12.3, 9.39], [1.04, 7.05, 7.16], [10.26, 6.68, 11.09], [4.25, 8.51, 10.77], [0.54, 8.33, 2.42], [10.04, 3.86, 12.73], [12.41, 4.6, 10.73], [11.15, 5.25, 7.58], [12.11, 5.45, 1.24], [7.49, 2.81, 4.37], [4.23, 3.46, 0.67], [2.19, 12.27, 9.27], [6.3, 3.52, 10.94], [1.09, 4.2, 8.11], [7.95, 8.37, 5.64], [2.32, 6.47, 9.86], [6.44, 9.24, 12.41], [1.38, 0.55, 4.45], [0.33, 7.57, 12.11], [6.99, 11.48, 10.24], [9.72, 10.69, 5.6], [11.05, 0.82, 0.86], [1.46, 9.51, 10.03], [4.81, 7.55, 3.6], [4.96, 10.01, 5.63], [12.66, 5.64, 4.47], [9.2, 3.99, 9.72], [1.85, 10.65, 6.6], [6.05, 4.58, 5.92], [5.86, 6.52, 1.05], [9.97, 4.05, 3.15], [5.04, 0.86, 9.4], [4.1, 2.36, 4.58], [2.25, 8.13, 4.94], [7.29, 12.11, 4.17], [4.24, 11.42, 11.52], [3.14, 7.68, 0.71], [8.66, 1.27, 2.18], [9.68, 11.76, 11.68], [2.31, 5.57, 2.65], [11.72, 8.37, 5.6], [10.04, 10.8, 2.66], [3.3, 5.41, 5.71], [7.45, 11.58, 1.09], [5.03, 5.54, 8.67], [11.98, 10.38, 0.39], [4.79, 10.36, 2.04], [8.59, 0.97, 9.34], [7.22, 3.79, 1.14]]}}, "density": {"method": "The volume that VASP's r²SCAN gave after the learned potential's quench.", "known_error": "Against 31 measured amorphous metals it was 3% high on average, and its root-mean-square error in a change was 9%.", "g_per_cm3": 5.78}, "resistivity": {"method": "Calculated by the Kubo–Greenwood formula, in r²SCAN without spin, by our plane-wave PAW DFT code, at 500 eV on a shifted 3×3×3 mesh. The formula's delta function is broadened to a half-width of 0.1 eV at 1/e of its height. The conductivity is averaged over the axes. The structure is VASP's relaxed one, with no thermal motion, so the temperature enters only by the Fermi function. Spin–orbit coupling, localisation beyond the cell, and a real sample's impurities, voids and surfaces are left out.", "known_error": "It narrowly missed our bar on 93 measured amorphous metals with under 40% of Mn, Fe and Co. It was about 10% low on average, and the root-mean-square error of the logarithm was 26% (32% among films), against 53% for one constant. By a split made afterwards, the 71 that are based on transition metals give 21% against 28%, with 83% of clearly different pairs in the right order, where our bar is 85%. All ten that measure over 300 µΩ cm came out at 0.4 to 0.7 of that. Only one of the 93 held nitrogen, and none was a boride or phosphide of an early transition metal.", "at_300_k_microohm_cm": 181.0, "at_other_broadenings_microohm_cm": {"0.05 eV": 180.0, "0.2 eV": 170.0, "0.4 eV": 157.0}, "notes_on_the_results": {"cautions": ["Among the checked alloys that were calculated at 100 to 200 µΩ cm, one constant did as well as this method (22%), so a small difference from another such alloy may not be real."]}}, "density_of_states": {"method": "Our sums over the same levels, in r²SCAN without spin, by our plane-wave PAW DFT code, each broadened by exp(−x²/s²) with s = 0.15 eV, and counting both spins.", "known_error": "It wasn't checked against measurements. A measured Sommerfeld coefficient is larger than the bare one, by the electrons' coupling to vibrations and spins.", "at_the_fermi_level_per_ev_and_atom": 1.1}, "run_times": ["r²SCAN ground state and Kubo–Greenwood sums in our DFT code (100 atoms): 360 s on 16 vCPUs (AMD EPYC)."]}